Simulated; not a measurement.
{"formula": "Ca2PtZn7", "space_group": "P-4m2", "property": "optical response and colour of a metal", "method": {"name": "r²SCAN", "program": "dft", "known_error": "In our tests on 21 metals, its reflectance near 633 nm missed the measured one by 4 percentage points in the median, but by 19 to 28 in copper, TiN and AuAl₂, and in an earlier test by 38 in VN."}, "notes": ["The spectrum is that of independent particles, without local fields or spin–orbit coupling. The free electrons' damping isn't calculated, but taken as 0.1 eV. The transitions between bands are smeared by 0.1 eV, and their lifetimes, which would smooth peaks and dips, are left out.", "A reflectance is a flat surface's at normal incidence, and the colour is that of its mirror reflection in daylight. They and ε are means over polarisations. The film is free-standing and has that mean ε, and the sunlight is AM1.5G. The sphere is far smaller than the wavelength, and a value for a range is a mean over photon energy.", "The lowest plasmon is taken as the first energy at which ε₁ rises through zero with an ε₂ under 2, or under 5 if that zero is sharp. The strongest peak of energy loss can lie far higher. Over 8 eV ε₁ often grazes zero, so the plasmon can be many eV wide, and another zero could have counted. Its energy hasn't been tested against measurement."], "structure": {"cell": {"a": 4.071, "c": 11.041}, "sites": [["Ca", "2g", 0, 0.5, 0.2493], ["Pt", "1a", 0, 0, 0], ["Zn", "1b", 0.5, 0.5, 0], ["Zn", "1c", 0.5, 0.5, 0.5], ["Zn", "1d", 0, 0, 0.5], ["Zn", "2g", 0, 0.5, 0.6386], ["Zn", "2g", 0, 0.5, 0.8628]], "relaxed_in": "r²SCAN", "starting_structure": "a calculated one from the Alexandria database"}, "values": {"unscreened_plasma_energy_of_free_electrons_eV": 5.78, "least_unscreened_plasma_energy_over_polarisations_eV": 3.67, "polarisation_of_plasmon_and_onset": "across c", "lowest_plasmon_eV": 10.81, "interband_onset_eV": null, "reflectance_percent": {"450 nm": 66, "550 nm": 78, "633 nm": 82, "650 nm": 82}, "permittivity_at_633_nm": {"ε1": -18, "ε2": 9.4}, "interband_ε2": {"0.5 eV": 126, "0.75 eV": 88, "1 eV": 39, "1.25 eV": 24, "1.5 eV": 20, "2 eV": 8.4, "3 eV": 4.5, "5 eV": 5.2}, "plasmonic_quality_−ε1/ε2_at_633_nm": 2.0, "colour_CIELAB": {"L*": 91, "a*": -1, "b*": 9, "C*": 9}, "sunlight_absorbed_by_an_opaque_piece_percent": 21, "daylight_through_a_10_nm_film_percent": 38, "width_of_hyperbolic_range_eV": 0.0, "absorption_of_a_small_sphere_in_water_um2_per_um3": {"400 to 700 nm": 27, "700 to 1350 nm": 2.3}, "mean_interband_ε2_from_800_to_2500_nm": 56}, "ground_state": {"method": "r²SCAN", "program": "dft", "energy_above_hull_meV_per_atom": 63, "magnetic_order": "none"}, "notes_on_the_results": {"notes": ["The free electrons' plasma energy is 5.78 eV (6.6 across c and 3.7 along c). The plasmon is given for light polarised across c, where the crystal conducts best. With the transitions between bands, the lowest plasmon lies at 10.81 eV, where that polarisation's ε₁ rises through zero and ε₂, with the free electrons' part, is 0.98.", "Up to 8 eV, the mean ε₂ of the transitions between bands has a local peak of 7.2 at 4.2 eV. For light polarised across c, the ε₂ of the transitions between bands is already over 1 at 0.3 eV, the lowest energy that is looked at, so no onset is given. A clear window, in which it stays under 1 just above the plasmon, is looked for only where the plasmon lies under 5 eV.", "At 633 nm, depending on the polarisation, it reflects 83% across c and 79% along c, a contrast of 4 points.", "Between 0.5 and 5 eV, a small sphere of it in water absorbs with its most prominent peak at 3.08 eV, where its cross-section for each volume is 68 μm² per μm³ and ε is −2.7 + 4.3i for the polarisation that absorbs most. By 5 eV that cross-section has risen further, to 105. The sphere's plasmon needs ε₁ near −3.5 and a small ε₂.", "From 3.49 eV to 3.87 eV, ε₁ is negative for one polarisation and positive for another, and that is the widest of several such stretches. But to count as hyperbolic it has to be larger in size than ε₂ in both, and no such range is 0.05 eV wide. Within that stretch it comes nearest at 3.68 eV, where ε is −2.0 + 5.3i across c and 1.8 + 6.6i along c."]}, "run_times": {"this_property": ["r²SCAN single point with independent-particle optics (10 atoms, 324 k-points, 162-point k-mesh for the optics, 135 bands, k·p interpolation between the k-points): 1.7 min on 4 vCPUs (AMD EPYC)."]}}